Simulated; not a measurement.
{"formula": "Sc6P2TeSe3", "space_group": "C2/m", "property": "relaxed structure and formation energy", "method": {"name": "r²SCAN", "program": "dft", "known_error": "On compounds other than oxides and halides in our tests, it missed measured formation enthalpies by 0.06 eV per atom and volumes by 1.6% on average. Its competing phases and elements may have used any of our builds. Put on one zero, their energies agreed within 0.13 meV per atom in nine of ten, but about one magnetic run in fifty ended in another state."}, "notes": ["A learned potential took the relaxation's first steps, and DFT finished it. No distortion of lower symmetry was looked for, except any that an order of spins or orbitals brings, so the crystal may be unstable against one.", "The values with spin–orbit coupling rest on a further run, with no atom moved. All the others leave it out.", "The hull is built from a list of measured and predicted phases of these elements, in the same method. Most of those were relaxed by a learned potential and then loosely by DFT, which in a few left the potential's cell as it was.", "In our tests the cohesive energies of 22 transition metals missed by 0.4 eV per atom on average, and a compound carries its elements' errors in proportion.", "The states at the Fermi level are averaged over about 0.1 eV.", "A label such as Sc1 counts that element's sites, in the structure's order.", "Our list of phases has no other structure of this formula, so none was compared."], "structure": {"cell": {"a": 16.937, "b": 3.864, "c": 7.822, "beta": 103.21}, "sites": [["Sc", "4i", 0.1744, 0, 0.5714], ["Sc", "4i", 0.1765, 0, 0.1191], ["Sc", "4i", 0.4871, 0, 0.7224], ["P", "4i", 0.3314, 0, 0.6612], ["Te", "2a", 0, 0, 0], ["Se", "2c", 0, 0, 0.5], ["Se", "4i", 0.3381, 0, 0.1638]], "relaxed_in": "r²SCAN", "before_relaxation": {"source": "a calculated one from the Alexandria database", "space_group": "C2/m", "cell": {"a": 16.975, "b": 3.863, "c": 7.835, "beta": 103.21}, "sites": [["Sc", "4i", 0.1739, 0, 0.572], ["Sc", "4i", 0.1771, 0, 0.1192], ["Sc", "4i", 0.486, 0, 0.722], ["P", "4i", 0.3308, 0, 0.6609], ["Te", "2a", 0, 0, 0], ["Se", "2c", 0, 0, 0.5], ["Se", "4i", 0.339, 0, 0.1635]]}}, "values": {"formation_energy_eV_per_atom": -1.738, "energy_above_hull_meV_per_atom": 39, "cohesive_energy_eV_per_atom": 5.14, "band_gap_eV": 0.0, "states_at_fermi_level_per_eV_per_atom": 0.35, "unenhanced_sommerfeld_coefficient_mJ_per_K2_per_mol_of_atoms": 0.82, "density_g_per_cm3": 4.64, "volume_Å3_per_atom": 20.77, "magnetic_order": "none", "formation_energy_with_spin_orbit_eV_per_atom": -1.736, "band_gap_with_spin_orbit_eV": 0.0, "states_at_fermi_level_with_spin_orbit_per_eV_per_atom": 0.35, "dimensions_of_bonding": 3, "is_polar": false, "nearest_neighbours_Å": {"Sc–P": 2.57, "Sc–Se": 2.64, "Sc–Te": 2.88}, "neighbours": {"Sc1": "3 P (1 at 2.59 and 2 at 2.64 Å), 3 Se at 2.88 Å and 7 Sc at 3.55 to 3.69 Å [ScP₃Se₃ octahedron, angles 84 to 94°]", "Sc2": "2 P at 2.61 Å, 3 Se (1 at 2.68 and 2 at 2.91 Å), 1 Te at 2.92 Å and 3 Sc (1 at 3.55 and 2 at 3.63 Å) [ScP₂Se₃Te octahedron, angles 82 to 97°]", "Sc3": "1 P at 2.57 Å, 3 Se (2 at 2.64 and 1 at 2.89 Å), 2 Te at 2.88 Å and 3 Sc (1 at 3.60 and 2 at 3.69 Å) [ScPSe₃Te₂ octahedron, angles 83 to 96°]", "P": "6 Sc at 2.57 to 2.64 Å", "Te": "6 Sc (4 at 2.88 and 2 at 2.92 Å)", "Se1": "6 Sc (4 at 2.64 and 2 at 2.88 Å)", "Se2": "6 Sc at 2.68 to 2.91 Å"}, "lowest_mixture_of_other_formulas": [{"formula": "Sc2PSe", "space_group": "P6_3/mmc", "share_of_atoms": 0.667, "formation_energy_eV_per_atom": -1.861, "structure_is_by_analogy": true}, {"formula": "Sc2TeSe", "space_group": "P6_3/mmc", "share_of_atoms": 0.333, "formation_energy_eV_per_atom": -1.611, "structure_is_by_analogy": true}], "energy_above_that_mixture_meV_per_atom": 39}, "notes_on_the_results": {"notes": ["Through its 3 P and 3 Se, Sc1 shares edges with 12 Sc, and corners with 6 Sc (Sc–P/Se–Sc 171 to 180°). Through its 2 P, 1 Te and 3 Se, Sc2 shares edges with 12 Sc, and corners with 6 Sc (Sc–P/Se/Te–Sc 170 to 180°). Through its 1 P, 2 Te and 3 Se, Sc3 shares edges with 12 Sc, and corners with 6 Sc (Sc–P/Se/Te–Sc 170 to 180°).", "The formation energy is relative to hcp Sc (ferromagnetic in r²SCAN, unlike the real metal; the moments lower that metal by about 40 meV per Sc atom), black P (measured enthalpies usually start from red P or else from white P, which lies higher), trigonal Te and trigonal Se.", "No lower state came from starting with parallel spins."]}, "run_times": {"relaxation_and_ground_state": ["The learned potential PET-MAD, first guess at the structure, which DFT may not use (12 atoms): 14 s on 4 vCPUs (AMD EPYC).", "r²SCAN single point, 2 runs (12 atoms): 18 s (36 k-points, spin-polarised) and 18 s (162 k-points, light settings) on 4 vCPUs (AMD EPYC).", "r²SCAN single point, 3 runs (12 atoms): from 12 s (162 k-points, spin-polarised, light settings) to 15 s (405 k-points) on 16 vCPUs (AMD EPYC), summing to 41 s.", "r²SCAN relaxation (12 atoms, 160 k-points, 5 steps): 15 s on 16 vCPUs (AMD EPYC).", "r²SCAN single point with band energies (12 atoms, 200 k-points, bands at 282 k-points): 17 s on 16 vCPUs (AMD EPYC).", "r²SCAN single point with density of states (12 atoms, 96 k-points, 768-point k-mesh for the density of states): 18 s on 16 vCPUs (AMD EPYC).", "r²SCAN+SOC single point with density of states (12 atoms, 96 k-points, 768-point k-mesh for the density of states): 57 s on 16 vCPUs (AMD EPYC).", "Together these used 43 vCPU-minutes."]}}